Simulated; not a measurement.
{"formula": "ZrCoGa2", "space_group": "I4mm", "property": "orbital make-up of the electronic states", "method": {"name": "r²SCAN, with Löwdin's projections of the states", "program": "our DFT code", "known_error": "In our tests on 61 crystals, our DFT code and VASP agreed within 0.05 eV on a centre and 1 point on a share nine times in ten, but another choice of orbitals often changes a share by 10 to 60% of itself, and typically moves a centre by 0.1 eV, or by 0.3 for an early metal's d and 0.7 for a metal's p."}, "notes": ["Our DFT code projects the states on free atoms' orbitals, made orthogonal by Löwdin's method, and our own script averages over energy, so counts and shares are approximate.", "A shell's centre is the mean energy of the middle 80% of its filled states, over all its element's atoms, and its marks are the means around their 10% and 90% points. Its count includes its share of the bonds, so a formally empty shell has one too.", "Energies are from the Fermi level, and states are counted down to −12 eV, or −17 for Zr 4d, Ga 4s and Ga 4p. A shell may have gaps between its marks, so its centre is a mean and needn't be a level. Weight in a distant band can pull a mark far out, and the centre too.", "Densities of states are of both spins, and are converged to about 5%, except beside narrow peaks and in dips. Those at the Fermi level are averaged over about 0.1 eV, so beside a steep edge they take in its tail.", "The rest of the states lies in shells that aren't named, such as most elements' outer s, or in no orbital, as between the atoms. Most metals' empty p shells aren't projected on, so their neighbours' counts and shares take in part of that weight."], "caution": "The crystal's structure or ground state is in some doubt; see the notes after the results.", "structure": {"cell": {"a": 12.24, "c": 8.085}, "sites": [["Zr", "2a", 0, 0, 0], ["Zr", "2a", 0, 0, 0.4609], ["Zr", "8c", 0.201, 0.201, 0.5817], ["Zr", "8d", 0.2811, 0, 0.0691], ["Co", "4b", 0, 0.5, 0.3404], ["Co", "8c", 0.1626, 0.1626, 0.9253], ["Co", "8d", 0.2165, 0, 0.4317], ["Ga", "8c", 0.1329, 0.1329, 0.2378], ["Ga", "8d", 0.1619, 0, 0.7438], ["Ga", "8d", 0.3836, 0, 0.5928], ["Ga", "16e", 0.1391, 0.3521, 0.3329]], "relaxed_in": "r²SCAN", "starting_structure": "a calculated one from the Materials Project"}, "values": {"filled_shells": {"Zr 4d": {"electrons_per_atom": 3.1, "centre_eV": -2.41, "lower_mark_eV": -6.2, "upper_mark_eV": -0.5}, "Co 3d": {"electrons_per_atom": 8.0, "centre_eV": -1.59, "lower_mark_eV": -3.0, "upper_mark_eV": -0.5}, "Ga 4s": {"electrons_per_atom": 1.1, "centre_eV": -6.93, "lower_mark_eV": -9.7, "upper_mark_eV": -2.9}, "Ga 4p": {"electrons_per_atom": 2.3, "centre_eV": -3.4, "lower_mark_eV": -7.8, "upper_mark_eV": -0.8}}, "states_at_the_fermi_level_per_eV_per_atom": 0.47, "mean_states_per_eV_per_atom_in_ranges_from_the_fermi_level": {"−1.5 to 0 eV": 0.98, "−0.3 to 0 eV": 0.69, "0 to 0.3 eV": 0.36, "0 to 1.5 eV": 0.44}, "shares_at_the_fermi_level_percent": {"Co 3d": 47, "Zr 4d": 26, "Ga 4p": 22, "Ga 4s": 1, "the rest": 3}, "states_at_the_fermi_level_per_eV_per_atom_of_its_element": {"Zr 4d": 0.49, "Co 3d": 0.87, "Ga 4s": 0.013, "Ga 4p": 0.21}}, "ground_state": {"method": "r²SCAN", "program": "our DFT code", "energy_above_hull_meV_per_atom": 0, "magnetic_order": "antiferromagnetic", "kind_of_order_is_decided_in_this_method": false}, "notes_on_the_results": {"notes": ["Within 1.5 eV of the Fermi level the density of states, per eV and atom and averaged over about 0.1 eV, is highest (1.62) at the lower end of that range. Within 1.5 eV of the Fermi level it is lowest (0.25) at +0.50 eV.", "The remaining notes are on the crystal's structure and ground state.", "The magnetic order is undecided, since the lowest states are too close to rank with confidence. DFT often gives a metal weak moments that the real one lacks, so this one's may not be real."]}, "run_times": {"this_property": ["Our DFT code, r²SCAN single point with density of states (40 atoms, 6×6×6 k-mesh, 10×10×10 k-mesh for the density of states, spin-polarised): 65 min on 16 vCPUs (AMD EPYC)."]}}